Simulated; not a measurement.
{"formula": "LaAg(CO3)2", "space_group": "C2/c", "property": "band gap", "method": {"name": "HSE06, without phonons or spin–orbit coupling, but for the values that name the coupling", "program": "dft"}, "notes": ["Coordinates of k are in the reciprocal axes of the conventional cell."], "values": {"band_gap_eV": 4.95, "gap_type": "indirect", "valence_top_at": "zone-boundary point k = (0.5, 0.5, 0)", "conduction_bottom_at": "Γ", "least_direct_gap_eV": 4.99, "least_direct_gap_at": "Γ", "band_gap_with_spin_orbit_eV": 4.92}, "structure": {"cell": {"a": 10.209, "b": 8.422, "c": 7.611, "beta": 122.92}, "sites": [["Ag", "4e", 0, 0.0685, 0.25], ["La", "4e", 0, 0.5995, 0.25], ["C", "8f", 0.2433, 0.3719, 0.2931], ["O", "8f", 0.1013, 0.3781, 0.1309], ["O", "8f", 0.151, 0.1992, 0.7146], ["O", "8f", 0.2312, 0.0546, 0.5424]], "relaxed_in": "r²SCAN", "starting_structure": "a calculated one from the Alexandria database"}, "ground_state": {"method": "r²SCAN", "program": "dft", "energy_above_hull_meV_per_atom": 34, "band_gap_eV": 3.67, "magnetic_order": "none"}, "notes_on_the_results": {"notes": ["The gap with spin–orbit coupling is HSE06's, less the 0.03 eV that the coupling takes from the gap in r²SCAN on this structure."], "on_the_method": {"known_error": "In our tests on crystals other than halides to which it gave 4 to 6 eV, HSE06 missed 14 measured band gaps by 0.4 eV on average, nearly always too narrow, and 28 edges of absorption by as much, either way."}}, "run_times": {"this_property": ["HSE06 single point with band energies (20 atoms, 3×3×3 k-mesh, bands at 5 k-points): 18 s on 16 vCPUs (AMD EPYC).", "r²SCAN+SOC single point with band energies (20 atoms, 36 k-points, with a search for the band edges over many further k-points): 16 s on 16 vCPUs (AMD EPYC).", "Together these used 9.1 vCPU-minutes.", "Of these, the runs added for a study of the band edges with spin–orbit coupling (methods run: r²SCAN+SOC) used 4.3 vCPU-minutes.", "A calculation may also rest on runs that weren't added for it."]}}